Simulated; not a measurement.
{"formula": "Mn3Ge", "space_group": "P6_3/mmc", "property": "formation and cohesive energy", "units": {"formation energy": "eV per atom", "cohesive energy": "eV per atom"}, "notes": ["These energies are for 0 K, without zero-point motion, and without spin–orbit coupling unless their method names it.", "The starting structure is a calculated one from the Materials Project, with 8 atoms in the primitive cell.", "Real crystals have a little extra Mn on the Ge sites. This is the ideal Mn₃Ge.", "Each ground state has the lowest of a few collinear magnetic orders, which needn't be the real crystal's.", "A method without structure_from relaxed the crystal itself. Its time sums all of its runs on this crystal, with any search of magnetic orders. A method with structure_from starts from that ground state, whose runs its time leaves out, and so does one with relaxed_again_from, which then relaxes the crystal by its own method. Runs on elements and free atoms, which many crystals share, are mostly left out too. Machines differ, so like runs' times can differ severalfold. K-points are counted before symmetry."], "calculated": {"the local density approximation": [{"method": "LDA", "program": "dft", "notes": ["Its PAW files were made for PBE, and in tests two programs' LDA formation energies typically differed by 0.01 eV per atom, and by 0.02 in oxides."], "values": {"formation energy": -0.022}, "magnetic_order": "antiferromagnetic", "vCPU_hours": 4.1, "longest_run": "LDA single point (8 atoms, 441 k-points, spin-polarised, light settings): 4.2 min on 4 vCPUs (AMD EPYC)"}], "GGAs": [{"method": "BLYP", "program": "dft", "values": {"formation energy": 0.035}, "magnetic_order": "antiferromagnetic", "vCPU_hours": 2.2, "longest_run": "BLYP relaxation (8 atoms, 576 k-points, spin-polarised, 7 steps): 2.1 min on 4 vCPUs (AMD EPYC)"}, {"method": "PBE", "program": "dft", "values": {"formation energy": -0.078}, "magnetic_order": "antiferromagnetic", "vCPU_hours": 2.8, "longest_run": "PBE relaxation (16 atoms, 210 k-points, spin-polarised, 8 steps): 2.5 min on 16 vCPUs (AMD EPYC)"}, {"method": "PBEsol", "program": "dft", "values": {"formation energy": -0.077}, "magnetic_order": "antiferromagnetic", "vCPU_hours": 2.9, "longest_run": "PBEsol relaxation (8 atoms, 576 k-points, spin-polarised, 6 steps): 2.8 min on 4 vCPUs (Intel Xeon)"}, {"method": "revPBE", "program": "dft", "values": {"formation energy": -0.09}, "magnetic_order": "antiferromagnetic", "vCPU_hours": 2.2, "longest_run": "revPBE relaxation (8 atoms, 576 k-points, spin-polarised, 7 steps): 2.3 min on 4 vCPUs (AMD EPYC)"}, {"method": "RPBE", "program": "dft", "values": {"formation energy": -0.095}, "magnetic_order": "antiferromagnetic", "vCPU_hours": 2.3, "longest_run": "RPBE relaxation (8 atoms, 576 k-points, spin-polarised, 7 steps): 2.3 min on 4 vCPUs (AMD EPYC)"}], "GGAs with dispersion forces": [{"method": "PBE+D3", "program": "dft", "values": {"formation energy": -0.165}, "magnetic_order": "antiferromagnetic", "vCPU_hours": 1.7, "longest_run": "PBE+D3 relaxation (8 atoms, 576 k-points, spin-polarised, 5 steps): 2.1 min on 4 vCPUs (Intel Xeon)", "notes_on_the_results": {"notes": ["Its formation energy is from antiferromagnetic γ-Mn (space group I4/mmm, not its usual form) and Ge (space group Fd-3m)."]}}, {"method": "revPBE+D3", "program": "dft", "values": {"formation energy": -0.203}, "magnetic_order": "antiferromagnetic", "vCPU_hours": 1.9, "longest_run": "revPBE+D3 relaxation (8 atoms, 576 k-points, spin-polarised, 5 steps): 2.1 min on 4 vCPUs (Intel Xeon)", "notes_on_the_results": {"notes": ["Its formation energy is from antiferromagnetic γ-Mn (space group I4/mmm, not its usual form) and Ge (space group Fd-3m)."]}}], "meta-GGAs": [{"method": "r²SCAN", "program": "dft", "values": {"formation energy": -0.117, "cohesive energy": 3.51}, "magnetic_order": "ferrimagnetic", "vCPU_hours": 3.7, "longest_run": "r²SCAN relaxation (16 atoms, 180 k-points, spin-polarised, 9 steps): 2.3 min on 16 vCPUs (AMD EPYC)", "notes_on_the_results": {"notes": ["Its formation energy is from antiferromagnetic δ-Mn (space group Im-3m, lower in r²SCAN than its usual form) and Ge (space group Fd-3m)."]}}, {"method": "r²SCAN+D3", "program": "dft", "values": {"formation energy": -0.147}, "magnetic_order": "ferrimagnetic", "vCPU_hours": 4.3, "longest_run": "r²SCAN+D3 relaxation (16 atoms, 180 k-points, spin-polarised, 6 steps): 2.8 min on 16 vCPUs (AMD EPYC)"}, {"method": "r²SCAN+D4", "program": "dft", "values": {"formation energy": -0.138}, "magnetic_order": "ferrimagnetic", "vCPU_hours": 3.5, "longest_run": "r²SCAN+D4 relaxation (8 atoms, 576 k-points, spin-polarised, 10 steps): 3.0 min on 16 vCPUs (AMD EPYC)"}, {"method": "r²SCAN+rVV10", "program": "dft", "values": {"formation energy": -0.143, "cohesive energy": 3.75}, "magnetic_order": "ferrimagnetic", "vCPU_hours": 7.1, "longest_run": "r²SCAN+rVV10 relaxation (8 atoms, 576 k-points, spin-polarised, 11 steps): 7.7 min on 16 vCPUs (Intel Xeon)", "notes_on_the_results": {"notes": ["Its formation energy is from antiferromagnetic δ-Mn (space group Im-3m, lower in r²SCAN+rVV10 than its usual form) and Ge (space group Fd-3m)."]}}], "hybrid functionals": [{"method": "B3LYP", "program": "dft", "values": {"formation energy": -0.018}, "magnetic_order": "ferrimagnetic", "vCPU_hours": 19, "longest_run": "B3LYP relaxation (8 atoms, 150 k-points, spin-polarised, 8 steps): 20 min on 16 vCPUs (AMD EPYC)", "notes_on_the_results": {"notes": ["Its relaxed structure has space group Cmcm."]}}, {"method": "HSE06", "program": "dft", "values": {"formation energy": -0.077}, "magnetic_order": "ferrimagnetic", "vCPU_hours": 11, "longest_run": "HSE06 relaxation (8 atoms, 150 k-points, spin-polarised, 6 steps): 9.4 min on 16 vCPUs (AMD EPYC)"}, {"method": "HSEsol", "program": "dft", "values": {"formation energy": -0.103}, "magnetic_order": "ferrimagnetic", "vCPU_hours": 16, "longest_run": "HSEsol relaxation (8 atoms, 150 k-points, spin-polarised, 6 steps): 20 min on 16 vCPUs (Intel Xeon)"}, {"method": "PBE0", "program": "dft", "values": {"formation energy": -0.079}, "magnetic_order": "ferrimagnetic", "vCPU_hours": 15, "longest_run": "PBE0 relaxation (8 atoms, 150 k-points, spin-polarised, 6 steps): 11 min on 16 vCPUs (AMD EPYC)"}, {"method": "r²SCAN0", "program": "dft", "values": {"formation energy": -0.063}, "magnetic_order": "ferrimagnetic", "vCPU_hours": 22, "longest_run": "r²SCAN0 relaxation (8 atoms, 150 k-points, spin-polarised, 8 steps): 24 min on 16 vCPUs (AMD EPYC)"}, {"method": "r²SCANh", "program": "dft", "values": {"formation energy": -0.082}, "magnetic_order": "ferrimagnetic", "vCPU_hours": 14, "longest_run": "r²SCANh relaxation (8 atoms, 150 k-points, spin-polarised, 9 steps): 18 min on 16 vCPUs (AMD EPYC)"}]}, "without_a_value": [{"methods": ["PBE+U"], "why": "Our set-up doesn't run it: PBE+U's Hubbard U and elements' energies were fitted to oxides, and don't hold in an alloy."}], "notes_on_the_results": {"notes_on_several_methods": [{"methods": ["BLYP", "PBE", "PBEsol", "revPBE", "RPBE"], "note": "Its formation energy is from α-Mn (space group I-43m, taken as ferrimagnetic, unlike the real metal) and Ge (space group Fd-3m)."}, {"methods": ["r²SCAN", "r²SCAN+D3", "r²SCAN+D4", "r²SCAN+rVV10", "B3LYP", "HSE06", "HSE06+D3", "HSEsol", "PBE0", "r²SCAN0", "r²SCANh"], "note": "Its ground state is ferrimagnetic by opposed spins, unequal in size or number, on sites that are all alike in the starting structure."}, {"methods": ["r²SCAN+D3", "r²SCAN+D4", "B3LYP", "HSE06", "HSEsol", "PBE0", "r²SCAN0", "r²SCANh"], "note": "Its formation energy is from antiferromagnetic δ-Mn (space group Im-3m, not its usual form) and Ge (space group Fd-3m)."}]}}